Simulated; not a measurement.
{"formula": "IrSbS", "space_group": "P2_13", "property": "electronic permittivity and Born charges", "method": {"name": "HSE06 perturbation theory, with the ions held, on the structure from r²SCAN", "program": "dft", "known_error": "In our tests of HSE06 on 19 crystals without moments, the electronic permittivity was typically 2% from the measured one, and at worst 35% too low."}, "notes": ["The indices and the reflectance, at normal incidence, hold well below the gap and above the vibrations, and the polarisability is by Clausius and Mossotti's relation.", "Tensors have x along a and y in the plane of a and b, and a Born tensor is that of the atom at its site's listed position, with a row for each direction of the field.", "The structure's stability wasn't tested in HSE06.", "The values leave out spin–orbit coupling.", "The remaining notes are on the crystal's structure and ground state.", "The gap in r²SCAN is typically 20 to 30% too narrow, by our tests.", "With spin–orbit coupling a gap in r²SCAN is usually too narrow, so it needn't be nearer the real one than the gap without."], "structure": {"cell": {"a": 6.073}, "sites": [["Ir", "4a", 0.0119, 0.0119, 0.0119], ["Sb", "4a", 0.3779, 0.3779, 0.3779], ["S", "4a", 0.6164, 0.6164, 0.6164]], "relaxed_in": "r²SCAN", "starting_structure": "a calculated one from the Materials Project"}, "values": {"electronic_permittivity": 13.2, "refractive_index": 3.64, "principal_refractive_indices": [3.639, 3.639, 3.639], "birefringence": 0.0, "reflectance_below_the_gap": 0.324, "electronic_polarisability_Å3_per_formula_unit": 10.7, "electronic_permittivity_tensor": [[13.2, 0, 0], [0, 13.2, 0], [0, 0, 13.2]], "born_charges_e": [{"site": "Ir", "mean": -3.25, "tensor": [[-3.25, -0.74, -0.6], [-0.6, -3.25, -0.74], [-0.74, -0.6, -3.25]]}, {"site": "Sb", "mean": 3.51, "tensor": [[3.51, 0.09, 0.36], [0.36, 3.51, 0.09], [0.09, 0.36, 3.51]]}, {"site": "S", "mean": -0.25, "tensor": [[-0.25, 0.6, -0.09], [-0.09, -0.25, 0.6], [0.6, -0.09, -0.25]]}]}, "ground_state": {"method": "r²SCAN", "program": "dft", "energy_above_hull_meV_per_atom": 0, "magnetic_order": "none"}, "run_times": {"this_property": ["HSE06 single point (12 atoms, 3×3×3 k-mesh): 15 s on 16 vCPUs (AMD EPYC).", "HSE06 DFPT permittivity and Born charges with their ground state (12 atoms, 3×3×3 k-mesh, 8×8×8 k-mesh for the field's response in a reduced basis, 2×2×2 k-mesh for the exact exchange in that response): 10 min on 32 vCPUs (AMD EPYC).", "Together these used 5.6 vCPU-hours."]}}